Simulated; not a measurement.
{"formula": "La2SF4", "space_group": "P4_2/mnm", "property": "large polarons", "method": {"name": "r²SCAN, by Fröhlich's model and Feynman's solution of it, from the band masses, the Born charges and the vibrations at Γ", "program": "dft", "known_error": "In our tests on six simple semiconductors and halides, the electrons' coupling lay within 20% of the value that follows from measurements in five (listed by Devreese, arXiv:cond-mat/0004497) and was half of it in CuCl (whose measured phonon we took from memory), and holes, edges of d or f bands and compounds of Pb, Bi or Po weren't tested."}, "notes": ["Masses are in electron masses, at the polar phonons' energy from each band edge, and α is the Fröhlich coupling. The model leaves out short-range forces, which can trap a carrier whatever its α.", "The remaining notes are on the crystal's structure and ground state.", "The gap of a halide in r²SCAN is typically 25 to 35% too narrow, by our tests."], "caution": "The crystal's structure or ground state is in some doubt; see the notes after the results.", "values": {"electron_frohlich_coupling": 5.08, "electron_polaron_binding_meV": 253, "electron_polaron_mass_m_e": null, "hole_frohlich_coupling": 5.66, "hole_polaron_binding_meV": null, "hole_polaron_mass_m_e": null, "mean_longitudinal_polar_phonon_meV": 46}, "structure": {"cell": {"a": 7.479, "c": 3.999}, "sites": [["La", "4f", 0.2804, 0.2804, 0], ["S", "2a", 0, 0, 0], ["F", "8i", 0.1671, 0.5894, 0]], "relaxed_in": "r²SCAN", "starting_structure": "a calculated one from the Alexandria database"}, "ground_state": {"method": "r²SCAN", "program": "dft", "energy_above_hull_meV_per_atom": 6, "magnetic_order": "none"}, "notes_on_the_results": {"notes": ["ε∞ is 3.84 and ε₀ is 14.7, and 1/ε∞ − 1/ε₀, as a mean over directions, is 0.193. The longitudinal polar modes that screen most lie between 36 and 50 meV.", "Electrons, at Γ: the conductivity mass is 2.5, and α uses ⟨√m⟩² = 2.3. Summed over the polar modes, α is 5.08, and with a mean phonon of 46 meV the length √(ħ/2mω) is 5.9 Å. The polaron is bound by 253 meV, and its mass is 11. With the band's anisotropy, the coupling adds to the polaron's mass, to first order, as α = 5.71 would in a round band. By direction and band, the masses run from about 1.2 to 3.8 or more, so one mass stands for them only roughly. The polaron's mass counts as no value, since at so strong a coupling it rises steeply with any error in α, and the carrier may trap itself. Another valley at M, 0.11 eV further from the gap, is left out.", "Holes, at Γ: the conductivity mass is 3.1, and α uses ⟨√m⟩² = 2.9. Summed over the polar modes, α is 5.66, and with a mean phonon of 46 meV the length √(ħ/2mω) is 5.3 Å. The polaron is bound by 289 meV, and its mass is 28. With the band's anisotropy, the coupling adds to the polaron's mass, to first order, as α = 7.89 would in a round band. By direction and band, the masses run from about 0.67 to 6.9 or more, so one mass stands for them only roughly. The polaron's binding and mass count as no value, since so strongly coupled a carrier may well trap itself and hop, which a large polaron's model doesn't describe.", "Each band within 0.12 eV of an edge is calculated out to 0.4 Å⁻¹ from it, and interpolated smoothly between the calculated directions. The conductivity mass is from the carriers' mean squared speed in those bands, by Boltzmann's weights. Their kT is set to two fifths of the phonons' energy, so that a parabolic band's current would be carried at that energy.", "For the coupling and the range of masses, a band is taken as a parabola in each direction, which understates α and the polaron's mass where it flattens further out. Where it doesn't reach the phonons' energy, the parabola is fitted where it comes nearest to that, and is rough. In the coupling, a split-off band counts by its Boltzmann factor at 300 K, or is left out if it's over 0.04 eV away and flat in some direction. A polaron's mass is the conductivity mass times the factor that Feynman's whole solution gives for the ellipsoid that best fits its band.", "The remaining notes are on the crystal's structure and ground state.", "Another structure of this formula, one from OQMD in space group R-3m, lies 6 meV per atom below the crystal."]}, "run_times": {"this_property": ["r²SCAN DFPT Γ-point phonons, permittivity and Born charges with their ground state (14 atoms, 54 k-points, further k-points of its own for the field's response): 30 s on 16 vCPUs (Intel Xeon).", "r²SCAN single point with band energies, 4 runs (14 atoms, 54 k-points): from 14 s (bands at 3 k-points) to 18 s (bands at 49 k-points) on 4 vCPUs (Intel Xeon), summing to 62 s.", "Together these used 12 vCPU-minutes."]}}